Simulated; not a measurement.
{"formula": "BN", "space_group": "F-43m", "property": "point defect", "of": {"defect": "interstitial N"}, "method": {"name": "HSE06 supercell at one k-point, with the atoms relaxed from where r²SCAN left them after a search in PBEsol, and corrected for its size, with r²SCAN's changes of energy in a larger supercell of 280 atoms", "program": "VASP 6.6.1, with our DFT code for the band gap and the permittivities, and pydefect 0.10.1 for the correction", "known_error": "This sort of defect wasn't checked systematically, but donors' levels deeper than 0.1 eV were 0.3 eV from measured ones on average, and anion vacancies' 0.5 eV; it binds localised holes less deeply than our study in r²SCAN, by up to 2 eV in the widest gaps; those tests had no larger supercell and no relaxation in the hybrid."}, "notes": ["VASP then relaxed the perfect cell and eight of the defect's structures in HSE06, on the same lattice. The perfect cell's atoms hardly moved. The valence-band top is the perfect cell's highest level, moved by r²SCAN's step from its k-point to the true top, and the gap of 5.8 eV is HSE06's by our DFT code.", "Each charge's spin was chosen in PBEsol, at a k-point that splits degenerate levels, so a higher one may be the true one. Only the nearest neighbours are listed, so longer bonds may be left out.", "The remaining notes are on the crystal's structure and ground state.", "The measured crystal that matches it was made under high pressure, and may be only metastable at normal pressure.", "A real form can lie above another if it is made at high pressure or temperature. DFT can also misrank two forms, as r²SCAN puts rutile above anatase, and hcp Co above bcc.", "The gap in r²SCAN is typically 20 to 30% too narrow, by our tests."], "caution": "Some of these results are doubtful; see the notes after them.", "values": {"host_band_gap_eV": 5.8, "stable_charges": null, "transition_levels": [{"charges": "+1/0", "above_valence_band_eV": 1.29, "below_conduction_band_eV": 4.51}, {"charges": "0/-1", "above_valence_band_eV": 3.34, "below_conduction_band_eV": 2.46}], "capture_of_a_carrier": {"charge_before": 0, "captures": "electron", "zero_phonon_line_eV": 2.46, "relaxation_energy_eV": 0.71, "mean_phonon_energy_meV": 152, "huang_rhys_factor": 4.7, "classical_barrier_to_nonradiative_capture_eV": 1.08, "emission_peak_if_radiative_eV": 1.75, "emission_width_at_300_K_eV": 0.77}}, "structure": {"cell": {"a": 3.61}, "sites": [["B", "4a", 0, 0, 0], ["N", "4c", 0.25, 0.25, 0.25]], "relaxed_in": "r²SCAN", "starting_structure": "a measured one from the Crystallography Open Database"}, "ground_state": {"method": "r²SCAN", "program": "our DFT code", "energy_above_hull_meV_per_atom": 59, "magnetic_order": "none"}, "notes_on_the_results": {"notes": ["Charges from +3 to −3 were calculated, in a supercell of 128 atoms whose images lie 10.2 Å apart. There, at one mean-value k-point, away from Γ, VASP relaxed 23 defect structures with PBEsol, and then, with r²SCAN, the best at each charge that the defect held. A relaxation stops, often at its first step in the second functional, once it is predicted to gain under 4 meV more in the first or 8 meV in the second, and that gain is counted. One that runs out of steps may have up to 50 meV left. The size correction (after Kumagai and Oba) uses a static permittivity of 6.9.", "The study in r²SCAN has these doubts. A separate search, for the crystal's doping limits, found this defect lower in the first supercell, with a formation energy at the valence-band top of 8.67 eV at a charge of +2. So which charges are stable isn't settled, nor is any level or energy that this undercuts. The hybrid started only from its structures, so a level beside a charge of +2 isn't settled here either.", "With r²SCAN, VASP also relaxed the states that are stable or nearly so in a larger supercell, of 280 atoms whose images lie 13.0 Å apart, and corrected them likewise. That changed their energies by −0.18 eV at +1, −0.17 eV at 0 and −0.33 eV at −1. HSE06 wasn't run in that cell, and its energies at those charges are given the same changes. A still larger cell might move a level by up to as much again, either way.", "As the Fermi level rises through the gap, the defect's charge seems to go from +1 to 0, then −1. (+1/0) lies 1.29 eV above the valence-band top and 4.51 eV below the conduction-band bottom. (0/−1) lies 3.34 eV above the valence-band top and 2.46 eV below the conduction-band bottom.", "Counting from the valence-band top, the study from r²SCAN's energies, in the same gap, has (+1/0) unsettled at 1.15 eV; (0/−1) at 3.82 eV. That study's energy at a charge of 0 isn't plain r²SCAN's, whose self-interaction tends to spread a carrier. The trapped hole's energy is taken from its orbital, as calculated in the same structure without that carrier.", "At a charge of −1, it has 1 N at 1.30 Å and 2 B at 1.39 Å. At a charge of 0, with one unpaired electron and 73% of the atoms' spin on two N, it has 1 N at 1.27 Å and 2 B at 1.43 Å. At a charge of +1, it has 1 N at 1.22 Å and 2 B at 1.48 Å.", "At a charge of +3 the run of a structure that isn't among the stable ones in r²SCAN didn't finish soundly, and is left out.", "The defect's own relaxation in HSE06 gained 0.04 eV at +2, 0.02 eV at +1, 0.01 eV at 0, 0.01 eV at −1, 0.01 eV at −2 and 0.01 eV at −3. With self-interaction taken out, the study in r²SCAN traps a hole 3.82 eV from the valence-band top, at a charge of 0. Methods can differ by half an eV or more on such a carrier, even on one structure.", "At a charge of 0 the defect can capture an electron from the conduction-band bottom, which frees 2.46 eV. The atoms then move, by 0.6 amu^½ Å in mass-weighted distance, and give 0.71 eV to phonons, so the emission peaks at 1.75 eV. Of that relaxation, 0.18 eV is the correction for the cell's size, mostly for the ions' polarisation beyond it. The motion and its forces are only those within the cell. By the forces that set off that motion, the phonons' mean energy is 152 meV, and so the Huang–Rhys factor is 4.7. That makes the band 0.77 eV wide at half its height in the cold, and 0.77 eV at 300 K. The two states' parabolas cross 1.1 eV up, which is the classical barrier to capture without light. Any error in HSE06's gap passes into these energies. Stiff modes rule the phonons' mean energy, so the Huang–Rhys factor is a lower bound. In our one test, HSE06 put the emission of C in GaN 0.6 eV too low.", "HSE06 often makes so wide a gap too narrow, by a few tenths of an eV or, in the widest, by over 2 eV, so levels may lie further from one edge or both than is given, and one just inside the true gap may be missed.", "The remaining notes are on the crystal's structure and ground state.", "The crystal lies 59 meV per atom above another structure of this formula, a measured one (COD 9008997) in space group P6_3/mmc, whose strongest bonds, judged by their lengths, form layers."]}, "run_times": {"this_property": ["Our DFT code, r²SCAN single point (2 atoms, 9×9×9 k-mesh): 5 s on 4 vCPUs (AMD EPYC).", "Our DFT code, HSE06 single point with band energies (2 atoms, 432 k-points, bands at 1 k-point): 8 s on 16 vCPUs (AMD EPYC).", "Our DFT code, r²SCAN single point with band energies (2 atoms, 11×11×11 k-mesh, bands at 4 k-points): 2 s on 4 vCPUs (Intel Xeon 6975P-C).", "Our DFT code, r²SCAN DFPT Γ-point phonons, permittivity and Born charges with their ground state (2 atoms, 9×9×9 k-mesh, 9×9×9 k-mesh for the density and further k-points of its own for the field's response): 5 s on 4 vCPUs (Intel Xeon 6975P-C).", "pydefect, finite-size charge corrections, 43 runs: 1 to 4 s each on 4 vCPUs, summing to 1.7 min.", "Its runs, timed or not, include those on the perfect crystal, and the semilocal search for the defect's structures."]}}